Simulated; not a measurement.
{"formula": "Ba3Sr4", "space_group": "C2/m", "property": "Bader charges", "method": {"name": "r²SCAN, with Bader's analysis of the density", "program": "our DFT code", "known_error": "In our tests on over 100 crystals, our DFT code's and VASP's mean charges of an element differed by 0.01 e in the median, and by about 0.3 e at most, in perchlorates, where our DFT code's match a calculation with all the electrons."}, "notes": ["Sites are numbered by element in the order of the structure's list, and are given only where an element's atoms differ by 0.05 e or more.", "A Bader charge is not an oxidation state: in a salt it's usually smaller, and in an alloy it also counts how the atoms share the space.", "Our own script averages the atoms' charges, and gives any maximum of the density on a bond between two like atoms of a non-metal or metalloid to those atoms."], "caution": "Some of these results are doubtful; see the notes after them.", "structure": {"cell": {"a": 21.06, "b": 4.196, "c": 10.939, "beta": 117.8}, "sites": [["Ba", "2a", 0, 0, 0], ["Ba", "4i", 0.2212, 0, 0.1531], ["Sr", "4i", 0.0736, 0, 0.7049], ["Sr", "4i", 0.363, 0, 0.581]], "relaxed_in": "r²SCAN", "starting_structure": "a calculated one from the Alexandria database"}, "values": {"mean_charges_e": null}, "ground_state": {"method": "r²SCAN", "program": "our DFT code", "energy_above_hull_meV_per_atom": 47, "magnetic_order": "ferrimagnetic", "kind_of_order_is_decided_in_this_method": false}, "notes_on_the_results": {"notes": ["A run for this analysis departs from the ground state's: a moment differs by 0.37 μB. So one of the two isn't converged, or they are in different states. For that reason its figures, which follow, don't count as the crystal's values.", "Bader charges, in e, as each element's mean: Ba +0.15 and Sr −0.11.", "Where an element's atoms differ, their charges by site are: Sr1 −0.18 and Sr2 −0.04.", "The atoms' regions have mean volumes, in Å³, of: Ba 60.3 and Sr 61.6.", "The remaining notes are on the crystal's structure and ground state.", "Another structure of this formula, one from Alexandria in space group I4/mmm, lies 47 meV per atom below the crystal.", "The magnetic order is undecided, since a rougher run with opposed spins, which are slight within the atomic spheres, ended near or below parallel spins and wasn't followed up. DFT often gives a metal weak moments that the real one lacks, so this one's may not be real."]}, "run_times": {"this_property": ["Our DFT code, r²SCAN single point with Bader charges, 2 runs (7 atoms, 225 k-points, spin-polarised): 3.4 to 14 min each on 16 vCPUs (Intel Xeon)."]}}